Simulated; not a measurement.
{"formula": "KMgF3", "space_group": "Pm-3m", "property": "a first look at the mean thermal expansion and, from orthorhombic up, each axis's", "method": {"name": "quasi-harmonic phonons in a learned potential, starting from the crystal as relaxed in r²SCAN", "program": "the learned potential PET-OMat", "settings": {"potential": "PET-OMat"}, "run_in": "PET-OMat", "by_quantity": ["bulk modulus: PET-OMat, Reuss's bound at 300 K, on a structure that the potential relaxed and DFT didn't", "Grüneisen parameter, linear thermal expansion: PET-OMat, quasi-harmonic to first order, on a structure that the potential relaxed and DFT didn't, at 300 K", "heat capacity: PET-OMat, quasi-harmonic to first order, at constant pressure, on a structure that the potential relaxed and DFT didn't, at 300 K"], "in_general": "The potential, not DFT, relaxes the crystal, whose phonons are calculated with it pulled and pushed. Grüneisen's relation gives the expansion, at the volume of 0 K. A potential's phonons can change erratically with strain. Which axis expands most is often wrong. The potential gives the forces and stresses. Our own scripts relax the crystal and take its compliance and force constants by finite differences, phonopy interpolates those, and the scripts sum over the modes.", "caveats": ["This first-order formula was chosen here over the full quasi-harmonic one because it matched measured expansions better, and this crystal may have been among those compared."]}, "notes": ["Thermal expansion, quasi-harmonic to first order, in the learned potential PET-OMat, which learned PBE. The potential itself relaxed the crystal, to 13.31 Å³ per atom, and every value here is for that structure, which DFT didn't relax. The phonons are on a dense mesh, with the crystal pulled and pushed a little. It leaves out electrons, spins, defects, melting and other changes of phase, and any anharmonicity beyond the modes' shift with strain."], "structure": {"cell": {"a": 3.981}, "sites": [["K", "1a", 0, 0, 0], ["Mg", "1b", 0.5, 0.5, 0.5], ["F", "3c", 0, 0.5, 0.5]], "relaxed_in": "r²SCAN", "starting_structure": "a measured one from the Crystallography Open Database"}, "values": {"mean_linear_thermal_expansion_at_300_K_by_a_learned_potential_in_10⁻⁶/K": 20.9, "mean_linear_thermal_expansion_from_300_to_1000_K_by_a_learned_potential_in_10⁻⁶/K": null, "mean_Grüneisen_parameter_at_300_K_by_a_learned_potential": 1.48, "thermal_pressure_coefficient_at_300_K_by_a_learned_potential_in_MPa/K": 4.01, "Reuss_bulk_modulus_at_300_K_by_a_learned_potential_in_GPa": "60.8 (and 67.1 at 0 K without vibrations)", "heat_capacity_at_constant_pressure_at_300_K_by_a_learned_potential_in_J/(K·mol_of_atoms)": 22.5, "thermal_expansion_along_a_at_300_K_by_a_learned_potential_in_10⁻⁶/K": 20.9, "thermal_expansion_along_b_at_300_K_by_a_learned_potential_in_10⁻⁶/K": 20.9, "thermal_expansion_along_c_at_300_K_by_a_learned_potential_in_10⁻⁶/K": 20.9}, "notes_on_the_results": {"notes": ["At 300 K the mean linear coefficient is 20.9 × 10⁻⁶/K. The mean coefficient is 11.0 at 100 K, 18.1 at 200 K, 22.2 at 400 K, 22.8 at 500 K and 23.4 at 700 K. By 1000 K its mean length has changed by over 1.7%, beyond which this first-order theory isn't trusted. At face value, and if the crystal stays solid, it gives an average of 23.0 from 300 to 1000 K, which isn't counted as a result. The modes and the stiffness are kept as at 0 K, so a real crystal's coefficient usually rises further when hot.", "At 300 K the coefficient is the mean Grüneisen parameter, 1.48, times the heat capacity, 2.70 J/(K cm³), over three times the bulk modulus, 63.8 GPa by Reuss's bound, all at the volume that zero-point motion gives at 0 K. The first two multiply to the thermal pressure coefficient, by which the pressure rises at fixed volume: 4.01 MPa/K.", "The lowest third of the modes, at 120 cm⁻¹ on average and with 55% of their kinetic energy on K, have a Grüneisen parameter of 1.71, and add 8.9 × 10⁻⁶/K to the mean coefficient. For the middle third (217 cm⁻¹, 81% on F) those are 1.03 and 5.0, and for the highest (389 cm⁻¹, 60% on F) 1.76 and 7.1.", "Zero-point motion changes the static crystal's volume by +1.28%, and warming to 300 K by a further +1.19%. That takes the bulk modulus from the static crystal's 67.1 GPa to 60.8. The heat capacity at 300 K is 21.9 J/(K·mol of atoms) at constant volume, and 22.5 at constant pressure."]}, "run_times": {"this_calculation": ["The learned potential PET-OMat, relaxation (5 atoms): 11 s on 4 vCPUs (Intel Xeon).", "The learned potential PET-OMat, relaxation, and quasi-harmonic phonons in supercells (5-atom unit cell): 29 s on 4 vCPUs (Intel Xeon).", "Together these used 2.7 vCPU-minutes."]}}